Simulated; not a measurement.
{"formula": "Cr2BrCl3", "space_group": "Pm", "property": "magnetic ground state among collinear orders", "method": {"name": "r²SCAN+U+rVV10 (U = 1 eV on Cr)", "program": "dft", "known_error": "On oxides and halides with a U in our tests, it told rightly whether a magnet has a net moment or is an antiferromagnet in 158 of 184, missed measured ordered moments by 0.3 μB on average, and gave an order to 10 of 11 that really have none. Its competing phases and elements may have used any of our builds. Put on one zero, their energies agreed within 0.13 meV per atom in nine of ten, but about one magnetic run in fifty ended in another state."}, "notes": ["The moments are spins alone, and a site's is that within a sphere whose radius is about 0.4 of its atom's shortest bond.", "A label such as Cr1 counts that element's sites, in the structure's order.", "In our tests on five chlorides and bromides, the gap in r²SCAN with a U was up to 1.5 eV too narrow."], "caution": "Some of these results are doubtful; see the notes after them.", "structure": {"cell": {"a": 6.615, "b": 3.492, "c": 7.142, "beta": 120.11}, "sites": [["Cr", "1a", 0, 0, 0], ["Cr", "1b", 0.5008, 0.5, 0.5061], ["Br", "1a", 0.5168, 0, 0.2586], ["Cl", "1a", 0.4937, 0, 0.7333], ["Cl", "1b", 0.9997, 0.5, 0.7684], ["Cl", "1b", 0.9993, 0.5, 0.2312]], "relaxed_in": "r²SCAN+U+rVV10 (U = 1 eV on Cr)", "starting_structure": "a calculated one from the Open Quantum Materials Database"}, "values": {"magnetic_order": "antiferromagnetic", "kind_of_order_is_decided_in_this_method": true, "net_moment_μB_per_formula_unit": 0.0, "site_moments_μB": {"Cr1": [3.45, -3.45], "Cr2": [3.45, -3.45]}, "list_of_orders": [{"order": "the ground state's order (spins opposed in all of the Cr1–Cr1 pairs at 3.52 Å, half of the Cr1–Cr2 pairs at 3.86 Å, all of the Cr1–Cr1 pairs at 6.59 Å and all at 6.92 Å)", "energy_meV_per_magnetic_atom": -12.3}, {"order": "spins opposed in all of the Cr1–Cr1 pairs at 3.52 Å, half of the Cr1–Cr2 pairs at 3.86 Å, all of the Cr1–Cr1 pairs at 6.59 Å and none at 6.92 Å", "energy_meV_per_magnetic_atom": -12.3}, {"order": "spins opposed in all of the Cr1–Cr1 pairs at 3.52 Å, half of the Cr1–Cr2 pairs at 3.86 Å, none of the Cr1–Cr1 pairs at 6.59 Å and all at 6.92 Å", "energy_meV_per_magnetic_atom": -12.2}, {"order": "parallel spins", "energy_meV_per_magnetic_atom": 0}]}, "ground_state": {"method": "r²SCAN+U+rVV10", "program": "dft", "energy_above_hull_meV_per_atom": 5}, "notes_on_the_results": {"notes": ["By their coarse meshes of k-points, the list's energies can be several meV off.", "Spins are opposed in all of the Cr1–Cr1 pairs at 3.49 Å and in all of the Cr2–Cr2 pairs at 3.49 Å. The spins form alternating (110) layers, 3.0 Å apart.", "This is the lowest state found from 14 collinear starts. The list's distances and energies, per Cr, are from rougher runs with fewer k-points, on the structure relaxed from parallel spins. With the two compared states relaxed and with the full k-points, this state lies 14.2 meV per Cr below parallel spins. The list leaves out further states, from −11.5 up.", "In its magnetic order, a distortion strains the crystal by up to 0.5%, which is averaged out in the structure that is given.", "The electrons with a U may settle in several states, and this is the lowest that a search found in this cell."]}}